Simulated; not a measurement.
{"formula": "Hf4SiC2Sb", "space_group": "P-6m2", "property": "electric field gradients and quadrupole couplings", "method": {"name": "r²SCAN", "program": "dft", "known_error": "In our tests on 74 crystals, 83 quadrupole couplings of various elements lay typically 10% from the measured ones, and within 25% four times in five, though small ones can be far off."}, "notes": ["The gradients are for atoms at rest. Vzz is the tensor's principal value of largest size. A coupling is the size of eQVzz/h, for the isotope's tabulated quadrupole moment Q (Stone, IAEA, INDC(NDS)-0833, 2021). A site's number counts its element's sites in the structure's order.", "Spin–orbit coupling is left out, which can move the gradients at and beside Hf and Sb. In our tests it moved some heavy elements' by next to nothing, and Bi's in Bi₂Se₃ by over half."], "caution": "Some of these results are doubtful; see the notes after them.", "structure": {"cell": {"a": 3.337, "c": 13.559}, "sites": [["Hf", "2g", 0, 0, 0.3326], ["Hf", "2h", "1/3", "2/3", 0.1497], ["Si", "1a", 0, 0, 0], ["C", "2i", "2/3", "1/3", 0.2423], ["Sb", "1d", "1/3", "2/3", 0.5]], "relaxed_in": "r²SCAN", "starting_structure": "a calculated one from the Open Quantum Materials Database"}, "values": {"sites": {"Hf1": {"Vzz_1e21_V_per_m2": 7.36, "asymmetry": 0.0, "isotope": "177Hf", "quadrupole_coupling_size_MHz": 600, "highest_NQR_line_MHz": 129}, "Hf2": {"Vzz_1e21_V_per_m2": 1.12, "asymmetry": 0.0, "isotope": "177Hf", "quadrupole_coupling_size_MHz": 91.3, "highest_NQR_line_MHz": 19.6}, "Si": {"Vzz_1e21_V_per_m2": -7.76, "asymmetry": 0.0}, "C": {"Vzz_1e21_V_per_m2": 0.15, "asymmetry": 0.0}, "Sb": {"Vzz_1e21_V_per_m2": -18.7, "asymmetry": 0.0, "Vzz_axis": "along c", "isotope": "121Sb", "quadrupole_coupling_size_MHz": 246, "highest_NQR_line_MHz": 73.8}}}, "ground_state": {"method": "r²SCAN", "program": "dft", "energy_above_hull_meV_per_atom": 92, "magnetic_order": "none"}, "notes_on_the_results": {"notes": ["By Löwdin's projections, Sb's p orbital along the axis of Vzz holds 1.31 electrons, and the two across it 1.10 each on average. These counts move charge from anions to cations, so they compare only between sites with like neighbours, and to about 0.03 electron. In our tests such counts followed large changes of a gradient, but not always those of about 10%.", "At Hf1, Hf2, Si and C, a coarser mesh of k-points may change the gradient by up to a quarter, or by 0.04 × 10²¹ V/m² where it is small."]}, "run_times": {"this_property": ["r²SCAN single point with electric field gradients (8 atoms, 3,456 k-points): 31 s on 16 vCPUs (Intel Xeon).", "r²SCAN single point with electric field gradients (8 atoms, 1,805 k-points): 83 s on 4 vCPUs (Intel Xeon).", "r²SCAN single point (8 atoms, 900 k-points): 69 s on 4 vCPUs (Intel Xeon).", "Together these used 18 vCPU-minutes."]}}